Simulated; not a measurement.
{"formula": "Y2O3", "space_group": "Ia-3", "property": "the elastic constants, and the bulk, shear and Young's moduli", "method": {"name": "small strains, starting from the crystal as relaxed in r²SCAN", "program": "VASP 6.6.1", "run_in": "r²SCAN", "as_run": ["VASP strained the relaxed crystal, in r²SCAN."], "in_general": "The cell is strained slightly along each independent direction, its atoms are relaxed, and the elastic constants are read from the stresses, in the ground state's own method and magnetic order. The moduli are Hill's means for a dense polycrystal at 0 K. They say how a perfect crystal gives at first, and nothing of when it yields or breaks. Our DFT code, VASP or ABINIT gives the forces and stresses, and our own scripts fit the constants to them. Outside our DFT code they also relax the atoms, and they correct VASP's stress for its cutoff."}, "notes": ["VASP strained the relaxed crystal, in r²SCAN."], "values": {"bulk_modulus_in_GPa": 149, "shear_modulus_in_GPa": 66, "Young's_modulus_in_GPa": 173}, "structure": {"cell": {"a": 10.613}, "sites": [["Y", "8a", 0, 0, 0], ["Y", "24d", 0.2826, 0, 0.25], ["O", "48e", 0.0983, 0.1408, 0.63]], "relaxed_in": "r²SCAN", "starting_structure": "a measured one from the Crystallography Open Database"}, "notes_on_the_results": {"notes": ["Elastic constants in GPa (atoms relaxed under strains of about 1%): C₁₁ = 222, C₁₂ = 112, C₄₄ = 74.7.", "A polycrystal, by Hill's mean: bulk modulus 149 GPa, shear modulus 66.2 GPa, Young's modulus 173 GPa, Poisson's ratio 0.31."]}, "run_times": {"this_calculation": ["The learned potential PET-OMat, finite-difference Hessian to precondition DFT's relaxation, 3 runs (40 atoms): 9 to 15 s each on 4 vCPUs (Intel Xeon), summing to 37 s.", "VASP, r²SCAN relaxation in a fixed cell for the elastic constants, 2 runs (40 atoms, 32 k-points, 3 steps): 13 to 15 min each on 32 vCPUs (Intel Xeon).", "VASP, r²SCAN relaxation in a fixed cell for the elastic constants (40 atoms, 32 k-points, 2 steps): 12 min on 16 vCPUs (AMD EPYC).", "Together these used 19 vCPU-hours."]}}